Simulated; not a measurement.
{"formula": "FeIr6Ga5", "space_group": "Immm", "property": "electric field gradients and quadrupole couplings", "method": {"name": "r²SCAN", "program": "dft", "known_error": "These runs use the DFT code's usual PAW data, as the ground state did."}, "notes": ["The gradients are for atoms at rest. Vzz is the tensor's principal value of largest size. A coupling is the size of eQVzz/h, for the isotope's tabulated quadrupole moment Q (Stone, IAEA, INDC(NDS)-0833, 2021). A site's number counts its element's sites in the structure's order.", "Spin–orbit coupling is left out, which can move the gradients at and beside Ir. In our tests it moved some heavy elements' by next to nothing, and Bi's in Bi₂Se₃ by over half.", "The gradients are those of the magnetic state, whose order, uneven filling of the orbitals or slight distortion can give a site a gradient or an asymmetry that the structure's symmetry forbids. Where it makes a site's atoms differ, the largest is given. An NQR line leaves out the hyperfine field of that order, which would split it.", "The remaining notes are on the crystal's structure and ground state.", "r²SCAN puts the magnetic metals Cr, Fe and Co too low in energy beside many of their compounds, so one that has been made can seem unstable, most of all where that element is among its competing phases.", "r²SCAN can give a metal moments that are too large, or that the real one lacks, and can choose the wrong order."], "caution": "Some of these results are doubtful; see the notes after them.", "structure": {"cell": {"a": 4.275, "b": 6.027, "c": 12.827}, "sites": [["Fe", "2a", 0, 0, 0], ["Ir", "4h", 0, 0.2478, 0.5], ["Ir", "8l", 0, 0.2514, 0.1676], ["Ga", "2d", 0.5, 0, 0.5], ["Ga", "4i", 0, 0, 0.3327], ["Ga", "4j", 0.5, 0, 0.1634]], "relaxed_in": "r²SCAN", "starting_structure": "a calculated one from the Alexandria database"}, "values": {"sites": {"Fe": {"Vzz_1e21_V_per_m2": 1.94, "asymmetry": 0.18}, "Ir1": {"Vzz_1e21_V_per_m2": -2.56, "asymmetry": 0.85, "Vzz_axis": "along a", "isotope": "191Ir", "quadrupole_coupling_size_MHz": 50.6, "highest_NQR_line_MHz": 28.2}, "Ir2": {"Vzz_1e21_V_per_m2": -2.78, "asymmetry": 0.34, "Vzz_axis": "along its bonds to Fe and Ga", "isotope": "191Ir", "quadrupole_coupling_size_MHz": 54.8, "highest_NQR_line_MHz": 27.9}, "Ga1": {"Vzz_1e21_V_per_m2": -2.06, "asymmetry": 0.57, "isotope": "69Ga", "quadrupole_coupling_size_MHz": 8.5, "highest_NQR_line_MHz": 4.47}, "Ga2": {"Vzz_1e21_V_per_m2": -0.04, "asymmetry": 0.74, "isotope": "69Ga", "quadrupole_coupling_size_MHz": 0.181, "highest_NQR_line_MHz": 0.098}, "Ga3": {"Vzz_1e21_V_per_m2": 1.15, "asymmetry": 0.47, "isotope": "69Ga", "quadrupole_coupling_size_MHz": 4.75, "highest_NQR_line_MHz": 2.46}}}, "ground_state": {"method": "r²SCAN", "program": "dft", "energy_above_hull_meV_per_atom": 7, "magnetic_order": "ferromagnetic"}, "notes_on_the_results": {"notes": ["At Ir1, a coarser mesh of k-points changes the gradient by 8%.", "By Löwdin's projections in the DFT code, Ir1's d orbitals hold 8.16 electrons, and dxy + dx²−y² − (dxz + dyz)/2 − dz² is 0.00, with z along the axis of Vzz; Ir2's d orbitals hold 8.15 electrons, and dxy + dx²−y² − (dxz + dyz)/2 − dz² is 0.00, with z along the axis of Vzz. These counts move charge from anions to cations, so they compare only between sites with like neighbours, and to about 0.03 electron. A positive imbalance makes Vzz more positive, but uneven p orbitals, which aren't counted, often outweigh it.", "The gradient at Ir1 and Ir2 is less sure than the known error says.", "At Fe, Ga1, Ga2 and Ga3, a coarser mesh of k-points may change the gradient by up to a quarter, or by 0.04 × 10²¹ V/m² where it is small.", "Where the asymmetry is near 1, Vzz's sign and axis say little."]}, "run_times": {"this_property": ["r²SCAN single point with electric field gradients (12 atoms, 1,125 k-points, spin-polarised): 93 s on 16 vCPUs (Intel Xeon).", "r²SCAN single point with electric field gradients on a coarser k-mesh as a check (12 atoms, 540 k-points, spin-polarised): 1.9 min on 4 vCPUs (Intel Xeon).", "r²SCAN single point (12 atoms, 512 k-points, spin-polarised): 48 s on 16 vCPUs (AMD EPYC).", "Together these used 45 vCPU-minutes."]}}